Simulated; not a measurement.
{"material": "amorphous SiO₂/largely crystalline HfO₂ with an oxide layer of 50% Pr and 50% W", "family": "dipole layers between amorphous silica and largely crystalline hafnia", "design": {"dopant": "Pr", "codopant": "W", "share": 50}, "added_cations_1e14_per_cm2": {"Pr": 3.63, "W": 3.63}, "method": "Learned potentials made this structure. NEP89 quenched the two films, and PET-MAD relaxed them, and then, with every mass set to 25 u, melted the middle of the stack at 5000 K, held it at 3200 K for 4.5 ps, cooled it to 1400 K in 9 ps and then to 100 K, and relaxed it. r²SCAN in our DFT code at 500 eV (PAW, Γ point, dipole correction) then relaxed it for up to 12 steps, towards 0.12 eV/Å. Atoms tagged 0 stayed where the potentials put them, and those tagged 2 moved as one body. The undoped stacks' and crystalline oxides' values were calculated beforehand in our DFT code, with the same PAW files. A threshold shift is the vacuum step of a blank, which is the same stack with a layer of HfO₂, less this stack's. The learned potential is poor for open 4f shells, so it melted La in place of Pr, and only the DFT relaxation tells the two apart. There Pr is trivalent, with its 4f electrons held in the core, so their levels are left out of the gap.", "check_against_measurements": "This method missed its check: for six elements, differences between mean shifts were 0.32 V off, where 0.25 was allowed and predicting no change gives 0.44. That supports a large change's direction, and not its size. The other quantities are unchecked. No measured shift was compared for Pr. No measured shift was compared for W.", "limits": "There is no silicon channel, gate metal or fixed charge, and the layer was put at the interface by hand. The potentials have no explicit long-range electrostatics. PET-MAD's energies favour large dipoles more than r²SCAN's do, so it probably exaggerates differences between layers. The slab's free faces can set its gap. The melt's height is fixed by an assumed volume for each oxide, which the added thickness mostly repeats.", "note": "This is one small glass. Its step scatters from glass to glass by 0.6 to 1.2 V, depending on the layer, so only the mean of many is a prediction. A state's shares are as our DFT code divides it among the atoms, and another division would give other shares.", "caution": "Some of these results are doubtful; see the notes after them.", "zero_of_the_shifts": "The blank only adds HfO₂ to HfO₂, which should shift nothing, yet its vacuum step lies 0.26 ± 0.05 V from that of the stack with no layer, for an unknown cause. So the zero of these shifts is unsure by about that much, and those from the blank were mostly more negative than the measured ones.", "threshold_shift_of_all_cells_V": {"mean": -0.408, "standard_error": 0.081, "cells": 127, "mean_from_the_stack_with_no_layer": -0.145}, "r2SCAN": {"vacuum_step_hafnia_less_silica_eV": -0.268, "slab_gap_eV": 3.384, "highest_filled_state_shares": {"O": 0.95, "Si": 0.0, "Hf": 0.05, "W": 0.0, "Pr": 0.0}, "lowest_empty_state_shares": {"O": 0.4, "Si": 0.0, "Hf": 0.08, "W": 0.5, "Pr": 0.03}, "threshold_shift_V": -0.186, "largest_force_left_eV_per_angstrom": 0.098, "dopants": {"Pr": {"effective_coordination_number": 5.63, "oxygen_bond_angstrom": 2.437, "share_of_its_oxygens_on_Si": 0.43, "share_of_its_oxygens_on_Hf": 0.43}, "W": {"effective_coordination_number": 4.14, "oxygen_bond_angstrom": 1.808, "share_of_its_oxygens_on_Si": 0.06, "share_of_its_oxygens_on_Hf": 0.56}}, "Si_O_Si_bridges": 44, "oxygens_on_one_Si": 8, "O_O_bonds": 0}, "structure_from_the_learned_potentials": {"cell_angstrom": [10.5, 10.5, 30.0], "elements": "O O Si Si Si O O O Si O O Si O O Si O Si O Si Si O O O O O Si O Si O O O O Si O Si Si O O Si O O O O Si O O O O O O Si O O Si O O O O O O Si O Si O Si Si O O O Si Si O O O O O O O Hf O O Hf O Hf O Hf Hf O Hf O Hf Hf O O Hf O O O Hf O O O O O O Hf O O Hf O O Hf O O Hf O Hf O Hf O Hf Hf Hf O Hf O Hf O O O Hf O O O O O O O O O Hf O O Hf O O W O O O O O O O O O O O W W O Pr O O Pr Pr O W Pr O", "tags": "11100011100110011011101000011110000000100010011110101111001111101011100022111121112122111221121122212221122111211111211112212211121212112211111211111111111111111111111111", "positions_angstrom": [[3.796, 9.107, 9.915], [10.302, 1.286, 9.165], [0.976, 6.557, 10.833], [5.177, 0.056, 6.752], [10.236, 8.836, 7.137], [8.065, 0.122, 8.451], [3.252, 3.576, 12.098], [3.403, 1.657, 13.764], [5.923, 2.069, 11.044], [1.141, 4.42, 7.531], [4.697, 5.555, 5.571], [1.768, 3.534, 11.479], [9.431, 8.813, 13.798], [2.021, 5.082, 5.166], [1.091, 3.98, 5.965], [9.176, 1.769, 17.252], [2.562, 9.323, 10.929], [6.965, 6.523, 6.714], [9.386, 10.453, 9.372], [4.905, 4.674, 9.393], [1.038, 6.365, 9.224], [5.476, 10.496, 8.314], [7.914, 6.783, 9.147], [4.266, 1.364, 6.352], [8.49, 2.088, 6.722], [3.159, 6.142, 5.697], [2.283, 10.496, 5.381], [5.247, 9.821, 9.753], [1.399, 5.105, 11.383], [1.813, 2.686, 10.075], [5.518, 5.978, 10.139], [9.384, 10.019, 6.341], [2.674, 8.983, 5.895], [4.204, 9.258, 6.472], [2.622, 1.268, 6.365], [8.585, 3.684, 6.378], [8.774, 4.814, 7.558], [2.877, 6.382, 7.284], [1.411, 1.29, 9.354], [6.706, 0.15, 6.145], [2.934, 7.616, 5.013], [1.292, 8.655, 6.726], [9.25, 1.136, 13.088], [8.154, 0.487, 6.872], [1.854, 2.555, 5.786], [6.264, 8.613, 10.175], [3.274, 4.811, 9.268], [10.488, 2.286, 14.929], [5.41, 3.26, 10.059], [9.471, 7.399, 6.945], [4.172, 3.004, 13.295], [7.084, 4.106, 5.787], [1.671, 10.396, 14.656], [8.176, 0.54, 12.003], [5.224, 0.624, 10.751], [4.103, 9.825, 14.746], [10.009, 3.853, 5.532], [5.543, 4.683, 7.934], [1.837, 7.899, 11.151], [10.051, 6.822, 11.614], [6.783, 7.028, 10.334], [3.144, 9.799, 12.378], [9.936, 2.617, 13.431], [2.164, 1.002, 7.924], [3.027, 0.092, 13.792], [2.068, 5.464, 8.347], [0.72, 2.789, 12.438], [1.684, 0.046, 10.371], [5.596, 2.613, 12.554], [8.352, 6.4, 7.577], [6.032, 5.204, 6.461], [10.206, 9.215, 8.718], [9.373, 3.313, 23.343], [1.868, 10.174, 22.724], [10.043, 1.737, 21.299], [4.204, 6.559, 13.895], [10.057, 3.409, 19.346], [2.562, 10.26, 19.726], [3.31, 8.574, 23.172], [1.036, 7.052, 14.027], [7.756, 4.272, 21.419], [7.762, 7.085, 16.532], [9.952, 8.658, 24.987], [5.824, 3.595, 21.935], [1.898, 1.579, 24.649], [3.079, 1.537, 22.986], [8.793, 1.488, 19.542], [5.01, 5.666, 22.125], [3.556, 1.523, 19.377], [4.127, 3.356, 23.138], [8.685, 1.395, 23.138], [0.729, 0.054, 21.043], [0.98, 9.463, 17.051], [6.809, 4.73, 23.883], [5.955, 0.118, 22.011], [7.779, 10.393, 18.608], [9.764, 7.008, 23.102], [7.211, 7.72, 24.914], [5.935, 6.594, 23.962], [1.75, 7.537, 18.972], [9.878, 10.149, 22.847], [1.503, 3.53, 22.849], [1.979, 8.625, 24.802], [7.689, 0.752, 21.024], [2.858, 1.136, 17.233], [0.624, 6.9, 24.562], [1.722, 6.789, 22.864], [2.134, 1.721, 21.163], [5.778, 7.251, 20.991], [2.291, 5.11, 21.019], [1.891, 5.005, 24.872], [2.819, 9.796, 16.421], [7.388, 3.368, 15.599], [9.22, 8.358, 16.922], [5.669, 5.161, 18.646], [6.702, 2.074, 22.892], [8.718, 5.217, 23.104], [7.606, 5.314, 17.52], [1.097, 3.467, 20.734], [5.166, 3.784, 19.927], [10.464, 8.57, 18.555], [3.022, 5.15, 23.163], [0.51, 3.362, 24.543], [0.233, 8.624, 20.758], [8.381, 8.517, 23.509], [9.894, 1.397, 24.831], [3.494, 8.453, 19.375], [10.186, 5.139, 21.33], [2.251, 4.826, 15.566], [7.378, 10.31, 23.507], [1.019, 6.744, 20.85], [9.914, 5.188, 24.884], [10.258, 0.083, 19.22], [5.395, 8.365, 22.725], [7.428, 6.999, 22.37], [3.11, 7.972, 21.288], [3.94, 6.741, 24.224], [4.306, 10.498, 23.41], [5.481, 9.198, 20.318], [7.013, 6.144, 19.824], [8.766, 5.002, 19.788], [2.29, 3.076, 19.034], [6.584, 8.104, 17.739], [0.686, 10.247, 24.437], [8.94, 6.175, 14.62], [5.318, 0.974, 18.459], [9.93, 7.152, 13.474], [9.016, 10.164, 10.903], [9.888, 4.399, 16.695], [7.13, 6.834, 11.915], [4.818, 5.376, 16.785], [4.639, 4.046, 14.399], [7.637, 3.242, 18.753], [4.68, 1.522, 21.241], [3.033, 7.47, 16.174], [7.518, 1.777, 11.108], [6.624, 7.129, 14.951], [9.863, 6.654, 19.285], [3.642, 5.955, 15.484], [8.439, 3.442, 16.994], [4.573, 6.677, 19.38], [1.425, 3.002, 16.763], [4.306, 9.26, 17.698], [6.68, 10.346, 16.149], [9.821, 10.446, 15.476], [6.937, 4.858, 13.64], [7.099, 10.189, 12.796], [6.241, 9.986, 17.792], [5.748, 8.527, 13.402], [8.85, 3.763, 13.193]]}, "structure_after_r2SCAN": {"cell_angstrom": [10.5, 10.5, 30.0], "elements": "O O Si Si Si O O O Si O O Si O O Si O Si O Si Si O O O O O Si O Si O O O O Si O Si Si O O Si O O O O Si O O O O O O Si O O Si O O O O O O Si O Si O Si Si O O O Si Si O O O O O O O Hf O O Hf O Hf O Hf Hf O Hf O Hf Hf O O Hf O O O Hf O O O O O O Hf O O Hf O O Hf O O Hf O Hf O Hf O Hf Hf Hf O Hf O Hf O O O Hf O O O O O O O O O Hf O O Hf O O W O O O O O O O O O O O W W O Pr O O Pr Pr O W Pr O", "tags": "11100011100110011011101000011110000000100010011110101111001111101011100022111121112122111221121122212221122111211111211112212211121212112211111211111111111111111111111111", "positions_angstrom": [[3.802, 9.141, 9.847], [10.307, 1.31, 9.139], [1.013, 6.578, 10.81], [5.177, 0.056, 6.752], [10.236, 8.836, 7.137], [8.065, 0.122, 8.451], [3.356, 3.632, 12.008], [3.504, 1.721, 13.668], [5.996, 2.093, 10.997], [1.141, 4.42, 7.531], [4.697, 5.555, 5.571], [1.852, 3.569, 11.433], [9.492, 8.847, 13.733], [2.021, 5.082, 5.166], [1.091, 3.98, 5.965], [9.33, 1.746, 17.093], [2.585, 9.346, 10.878], [6.965, 6.523, 6.714], [9.402, 10.469, 9.359], [4.912, 4.687, 9.393], [1.037, 6.374, 9.204], [5.476, 10.496, 8.314], [7.909, 6.792, 9.138], [4.266, 1.364, 6.352], [8.49, 2.088, 6.722], [3.159, 6.142, 5.697], [2.283, 10.496, 5.381], [5.259, 9.843, 9.756], [1.455, 5.136, 11.367], [1.854, 2.709, 10.032], [5.516, 5.999, 10.131], [9.384, 10.019, 6.341], [2.674, 8.983, 5.895], [4.204, 9.258, 6.472], [2.622, 1.268, 6.365], [8.585, 3.684, 6.378], [8.774, 4.814, 7.558], [2.877, 6.382, 7.284], [1.415, 1.31, 9.347], [6.706, 0.15, 6.145], [2.934, 7.616, 5.013], [1.292, 8.655, 6.726], [9.324, 1.191, 13.028], [8.154, 0.487, 6.872], [1.854, 2.555, 5.786], [6.265, 8.629, 10.185], [3.28, 4.821, 9.262], [10.58, 2.331, 14.856], [5.446, 3.274, 10.022], [9.471, 7.399, 6.945], [4.277, 3.068, 13.212], [7.084, 4.106, 5.787], [1.764, 10.451, 14.532], [8.236, 0.584, 11.967], [5.259, 0.659, 10.73], [4.202, 9.884, 14.625], [10.009, 3.853, 5.532], [5.543, 4.683, 7.934], [1.876, 7.919, 11.114], [10.082, 6.848, 11.566], [6.784, 7.045, 10.327], [3.22, 9.839, 12.29], [10.029, 2.667, 13.363], [2.164, 1.002, 7.924], [3.122, 0.158, 13.684], [2.068, 5.464, 8.347], [0.837, 2.799, 12.397], [1.674, 0.06, 10.353], [5.711, 2.674, 12.5], [8.352, 6.4, 7.577], [6.032, 5.204, 6.461], [10.206, 9.215, 8.718], [9.541, 3.284, 23.165], [2.035, 10.145, 22.546], [10.207, 1.726, 21.13], [4.29, 6.626, 13.762], [10.214, 3.378, 19.156], [2.696, 10.218, 19.557], [3.477, 8.545, 22.994], [1.132, 7.105, 13.952], [7.924, 4.232, 21.241], [7.899, 7.082, 16.438], [10.119, 8.629, 24.809], [5.991, 3.569, 21.765], [2.065, 1.55, 24.471], [3.246, 1.508, 22.808], [8.942, 1.458, 19.382], [5.179, 5.642, 21.958], [3.675, 1.508, 19.211], [4.294, 3.327, 22.96], [8.852, 1.366, 22.96], [0.884, 0.027, 20.872], [1.104, 9.45, 16.894], [6.976, 4.701, 23.705], [6.119, 0.086, 21.832], [7.899, 10.431, 18.41], [9.932, 6.979, 22.923], [7.378, 7.692, 24.736], [6.103, 6.565, 23.784], [1.891, 7.485, 18.806], [10.046, 10.12, 22.669], [1.67, 3.501, 22.671], [2.146, 8.596, 24.624], [7.875, 0.682, 20.864], [2.926, 1.156, 17.104], [0.792, 6.871, 24.384], [1.889, 6.76, 22.686], [2.285, 1.694, 20.985], [5.933, 7.231, 20.817], [2.438, 5.092, 20.838], [2.058, 4.976, 24.694], [2.935, 9.822, 16.296], [7.49, 3.352, 15.46], [9.334, 8.38, 16.801], [5.794, 5.134, 18.488], [6.866, 2.038, 22.697], [8.885, 5.188, 22.925], [7.717, 5.286, 17.366], [1.24, 3.441, 20.571], [5.318, 3.749, 19.77], [10.616, 8.539, 18.402], [3.189, 5.121, 22.985], [0.677, 3.333, 24.365], [0.409, 8.594, 20.592], [8.548, 8.488, 23.331], [10.061, 1.368, 24.652], [3.628, 8.4, 19.203], [10.331, 5.109, 21.154], [2.351, 4.839, 15.431], [7.545, 10.282, 23.328], [1.156, 6.702, 20.686], [10.082, 5.159, 24.706], [10.392, 0.054, 19.062], [5.562, 8.336, 22.547], [7.596, 6.976, 22.19], [3.308, 7.937, 21.12], [4.107, 6.712, 24.046], [4.473, 10.469, 23.232], [5.654, 9.182, 20.119], [7.15, 6.098, 19.659], [8.91, 4.974, 19.615], [2.437, 3.086, 18.89], [6.702, 8.079, 17.639], [0.853, 10.218, 24.258], [9.052, 6.197, 14.57], [5.42, 0.955, 18.268], [10.016, 7.189, 13.422], [9.071, 10.175, 10.893], [9.989, 4.419, 16.587], [7.151, 6.847, 11.896], [4.915, 5.413, 16.649], [4.745, 4.126, 14.298], [7.774, 3.204, 18.58], [4.826, 1.474, 21.065], [3.133, 7.487, 16.046], [7.588, 1.798, 11.025], [6.727, 7.087, 14.882], [9.988, 6.636, 19.122], [3.74, 5.978, 15.342], [8.567, 3.408, 16.842], [4.716, 6.643, 19.23], [1.512, 3.077, 16.689], [4.418, 9.24, 17.528], [6.75, 10.258, 15.976], [9.98, 10.482, 15.376], [7.032, 4.916, 13.593], [7.139, 10.264, 12.743], [6.35, 9.96, 17.648], [5.843, 8.558, 13.423], [8.984, 3.837, 13.1]]}, "notes_on_the_results": {"known_limit": "Where our DFT code holds a lanthanide's 4f shell in the core, it uses pslibrary's PAW files with an added f projector. That projector was set by agreement with VASP, so a repeat in VASP isn't wholly independent. "}, "run_times": ["melt and quench of 2 cells with the learned potential PET-MAD, 64 runs (170 atoms): 2,576 to 5,684 s each on 4 vCPUs (AMD EPYC, Intel Xeon).", "r²SCAN relaxation in our DFT code, 128 runs (170 atoms): 158 to 1,750 s each on 16 vCPUs (AMD EPYC, Intel Xeon).", "HSE06 single point in our DFT code, 4 runs (170 atoms): 580 to 999 s each on 16 vCPUs (AMD EPYC, Intel Xeon)."]}